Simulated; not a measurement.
{"formula": "CuNiRhO4", "space_group": "Imma", "property": "electric field gradients and quadrupole couplings", "method": {"name": "r²SCAN+U (U = 3 eV on Cu and 2.4 eV on Ni)", "program": "our DFT code", "known_error": "In our tests on 74 crystals, none a known magnet or with a U, 83 quadrupole couplings lay typically 10% from the measured ones, but small ones can be far off, and in four salts with nearly degenerate d orbitals Fe's Mössbauer splittings were mostly 1.6 to 3 times too large."}, "notes": ["The gradients are for atoms at rest. Vzz is the tensor's principal value of largest size. A coupling is the size of eQVzz/h, for the isotope's tabulated quadrupole moment Q (Stone, IAEA, INDC(NDS)-0833, 2021). A site's number counts its element's sites in the structure's order.", "The gradient at Ni is less sure than the known error says. In our repeats of gradients over 0.3 × 10²¹ V/m² that passed our other checks, our DFT code's and VASP's sizes differed by over a quarter at 17 of 48 sites of Ni and 12 of 44 of Ir, against 4% of all others.", "The gradients are those of the magnetic state, whose order, uneven filling of the orbitals or slight distortion can give a site a gradient or an asymmetry that the structure's symmetry forbids. Where it makes a site's atoms differ, the largest is given. An NQR line leaves out the hyperfine field of that order, which would split it.", "The remaining notes are on the crystal's structure and ground state.", "r²SCAN+U can choose the wrong magnetic order, or give one to a crystal that really has none."], "caution": "Some of these results are doubtful; see the notes after them.", "values": {"sites": {"Cu": {"Vzz_1e21_V_per_m2": -15.7, "asymmetry": 0.05, "Vzz_axis": "along a", "isotope": "63Cu", "quadrupole_coupling_size_MHz": 83.5, "highest_NQR_line_MHz": 41.8}, "Ni": {"Vzz_1e21_V_per_m2": 0.84, "asymmetry": 0.34, "isotope": "61Ni", "quadrupole_coupling_size_MHz": 3.3, "highest_NQR_line_MHz": 1.68}, "Rh": {"Vzz_1e21_V_per_m2": 5.17, "asymmetry": 0.78}, "O1": {"Vzz_1e21_V_per_m2": -3.87, "asymmetry": 0.76, "isotope": "17O", "quadrupole_coupling_size_MHz": 2.39, "highest_NQR_line_MHz": 0.659}, "O2": {"Vzz_1e21_V_per_m2": -3.37, "asymmetry": 0.31, "isotope": "17O", "quadrupole_coupling_size_MHz": 2.09, "highest_NQR_line_MHz": 0.615}}}, "structure": {"cell": {"a": 5.846, "b": 5.906, "c": 8.58}, "sites": [["Cu", "4e", 0, 0.25, 0.6405], ["Ni", "4c", 0.25, 0.25, 0.25], ["Rh", "4a", 0, 0, 0], ["O", "8h", 0, 0.0161, 0.2312], ["O", "8i", 0.2308, 0.25, 0.0092]], "relaxed_in": "r²SCAN+U (U = 3 eV on Cu and 2.4 eV on Ni)", "starting_structure": "a calculated one from the Alexandria database"}, "ground_state": {"method": "r²SCAN+U", "program": "our DFT code", "energy_above_hull_meV_per_atom": 73, "magnetic_order": "ferrimagnetic"}, "notes_on_the_results": {"notes": ["By Löwdin's projections, Cu's d orbitals hold 9.37 electrons, and dxy + dx²−y² − (dxz + dyz)/2 − dz² is −0.44, with z along the axis of Vzz. These counts move charge from anions to cations, so they compare only between sites with like neighbours, and to about 0.03 electron. A positive imbalance makes Vzz more positive, but uneven p orbitals, which aren't counted, often outweigh it.", "At Ni, Rh, O1 and O2, a coarser mesh of k-points may change the gradient by up to a quarter, or by 0.04 × 10²¹ V/m² where it is small.", "The remaining notes are on the crystal's structure and ground state.", "The electrons with a U may settle in several states, and this is the lowest that a search found in this cell.", "The crystal comes out as a metal with its U, which suits insulators: a U favours moments, and an order of charges or orbitals that would open a gap can be missed.", "The ground state leaves out spin–orbit coupling, which is strong on Rh, and can change or remove the moments, and with them the order and any gap."]}, "run_times": {"this_property": ["Our DFT code, r²SCAN+U single point with electric field gradients, 2 runs (14 atoms, spin-polarised): 36 s (576 k-points) and 73 s (1,296 k-points) on 16 vCPUs (AMD EPYC).", "Our DFT code, r²SCAN+U single point (14 atoms, 576 k-points, spin-polarised): 45 s on 16 vCPUs (AMD EPYC).", "Together these used 41 vCPU-minutes."]}}